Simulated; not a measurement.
{"formula": "TlAuSe", "space_group": "Pmma", "property": "Mössbauer parameters", "of": {"nucleus": "197Au"}, "method": {"name": "r²SCAN+rVV10", "program": "dft", "known_error": "Those of linear gold(I) were 11 to 38% too small, and those of square-planar gold(III) up to 1.9 mm/s off, most of all where the measured one is near zero."}, "notes": ["Spin–orbit coupling is left out, which can move the gradients at and beside Tl and Au. In our tests it moved some heavy elements' by next to nothing, and Bi's in Bi₂Se₃ by over half.", "The line was fitted to shifts from −1.47 to +2.45 mm/s, so one outside that range may be further off.", "The remaining notes are on the crystal's structure and ground state.", "The ground state's two gaps alone don't show whether spin–orbit coupling has inverted the bands.", "Without spin–orbit coupling, a narrow gap in r²SCAN+rVV10 of a compound of Sb, Te, Hg or Tl can be too wide as well as too narrow.", "With spin–orbit coupling a gap in r²SCAN+rVV10 is usually too narrow, unless the bands are inverted, so it needn't be nearer the real one than the gap without."], "caution": "The crystal's structure or ground state is in some doubt; see the notes after the results.", "structure": {"cell": {"a": 6.307, "b": 4.497, "c": 5.757}, "sites": [["Tl", "2e", 0.25, 0, 0.2819], ["Au", "2b", 0, 0.5, 0], ["Se", "2f", 0.25, 0.5, 0.6755]], "relaxed_in": "r²SCAN+rVV10", "starting_structure": "a calculated one from the Open Quantum Materials Database"}, "values": {"sites": {"Au": {"isomer_shift_mm_per_s": null, "quadrupole_splitting_mm_per_s": -4.78, "Vzz_1e21_V_per_m2": -45.0, "asymmetry": 0.05, "Vzz_axis": "towards a neighbouring Se"}}}, "ground_state": {"method": "r²SCAN+rVV10", "program": "dft", "energy_above_hull_meV_per_atom": 14, "magnetic_order": "none"}, "notes_on_the_results": {"notes": ["The parameters are for atoms at rest. Velocities are for the γ ray of 77.3 keV. The splitting has the sign of eQVzz, for the ground level's tabulated quadrupole moment Q of +547 mb (Stone, IAEA, INDC(NDS)-0833, 2021).", "At Au the isomer shift comes out as +2.68 mm/s.", "By Löwdin's projections in the DFT code, Au's d orbitals hold 9.64 electrons, and dxy + dx²−y² − (dxz + dyz)/2 − dz² is +0.19, with z along the axis of Vzz. These counts move charge from anions to cations, so they compare only between sites with like neighbours, and to about 0.03 electron. A positive imbalance makes Vzz more positive, but uneven p orbitals, which aren't counted, often outweigh it.", "The isomer shift is against a source in Pt, from the density at the nucleus by a straight line that is fitted to the measured shifts of 12 sites. It misses those by nearly a fifth of their range, so the shift isn't given as a value.", "The remaining notes are on the crystal's structure and ground state.", "Learned potentials relaxed some other structures of this formula and put them higher, and DFT didn't calculate them, so one may still be lower."]}, "run_times": {"this_property": ["r²SCAN+rVV10 single point with electric field gradients (6 atoms, 240 k-points): 11 s on 4 vCPUs (Intel Xeon).", "r²SCAN+rVV10 single point (6 atoms, 240 k-points): 21 s on 4 vCPUs (Intel Xeon).", "Together these used 2.1 vCPU-minutes."]}}